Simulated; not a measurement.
{"formula": "C17H12F3NO2", "space_group": "P-1", "property": "spin–orbit splittings at the band edges", "method": {"name": "r²SCAN with spin–orbit coupling", "program": "dft", "known_error": "In our tests on 11 semiconductors with no atom heavier than tellurium, r²SCAN's split-off energies were typically 5% under the measured ones (in Carrier and Wei, arXiv:cond-mat/0403409), while its gaps are usually too narrow, and its spin splittings have had only one test against measurement (Sakano et al., arXiv:1205.3005)."}, "notes": ["The bands, and so the gap, were made self-consistent with spin–orbit coupling, with no atom moved.", "The crystal has an inversion, which with time reversal keeps every level twofold, so no band's spins are split.", "Coordinates of k are in the reciprocal axes of the conventional cell.", "The remaining notes are on the crystal's structure and ground state.", "In a crystal of molecules, the gap in r²SCAN+rVV10 was typically 35 to 45% narrower than by G₀W₀ in our tests."], "values": {"r²SCAN_gap_without_the_coupling_eV": 3.17, "r²SCAN_gap_with_the_coupling_eV": 3.17, "valence_top_at": "zone-boundary point k = (0.5, 0.5, −0.5)", "conduction_bottom_at": "zone-boundary point k = (0.5, 0, 0)", "valence_spin_splitting_meV": 0, "valence_spin_splitting_coefficient_α_eV_Å": 0, "conduction_spin_splitting_meV": 0, "conduction_spin_splitting_coefficient_α_eV_Å": 0}, "structure": {"cell": {"a": 7.836, "b": 7.848, "c": 11.62, "alpha": 108.94, "beta": 95.84, "gamma": 90.01}, "sites": [["C", "2i", 0.0049, 0.0273, 0.355], ["C", "2i", 0.1152, 0.1353, 0.699], ["C", "2i", 0.1468, 0.6952, 0.8352], ["C", "2i", 0.2181, 0.517, 0.4669], ["C", "2i", 0.2574, 0.7603, 0.0855], ["C", "2i", 0.2668, 0.5508, 0.5908], ["C", "2i", 0.2813, 0.6261, 0.4064], ["C", "2i", 0.3274, 0.2081, 0.0519], ["C", "2i", 0.3252, 0.7297, 0.874], ["C", "2i", 0.3543, 0.23, 0.8481], ["C", "2i", 0.389, 0.2315, 0.1719], ["C", "2i", 0.3792, 0.696, 0.6564], ["C", "2i", 0.395, 0.7695, 0.4708], ["C", "2i", 0.3867, 0.7561, 0.9966], ["C", "2i", 0.4371, 0.2188, 0.9669], ["C", "2i", 0.4437, 0.804, 0.5946], ["C", "2i", 0.4375, 0.732, 0.7869], ["H", "2i", 0.0638, 0.8538, 0.5975], ["H", "2i", 0.0471, 0.2602, 0.7341], ["H", "2i", 0.0686, 0.0558, 0.284], ["H", "2i", 0.1028, 0.0002, 0.4201], ["H", "2i", 0.1314, 0.404, 0.4164], ["H", "2i", 0.1988, 0.152, 0.6334], ["H", "2i", 0.1907, 0.189, 0.0244], ["H", "2i", 0.222, 0.4615, 0.6362], ["H", "2i", 0.2447, 0.5965, 0.3093], ["H", "2i", 0.2989, 0.231, 0.2365], ["H", "2i", 0.4482, 0.852, 0.4234], ["H", "2i", 0.4674, 0.0848, 0.3553], ["O", "2i", 0.2227, 0.1112, 0.8021], ["O", "2i", 0.3946, 0.3425, 0.804], ["N", "2i", 0.0025, 0.6627, 0.8031], ["F", "2i", 0.1199, 0.8564, 0.0677], ["F", "2i", 0.1971, 0.5945, 0.0739], ["F", "2i", 0.3201, 0.8389, 0.2029]], "relaxed_in": "r²SCAN+rVV10", "starting_structure": "a measured one from the Crystallography Open Database"}, "ground_state": {"method": "r²SCAN+rVV10", "program": "dft", "energy_above_hull_meV_per_atom": 285, "magnetic_order": "none"}, "notes_on_the_results": {"notes": ["Without the coupling, neither edge is a threefold level that lies clear of the other bands, so no split-off energy is given.", "The remaining notes are on the crystal's structure and ground state.", "Its volume ends 10% smaller than in the measured structure from which it began. The calculation leaves out thermal and zero-point expansion."]}, "run_times": {"this_property": ["r²SCAN single point, 2 runs (70 atoms): 13 s (18 k-points) and 35 s (72 k-points) on 16 vCPUs (Intel Xeon).", "r²SCAN single point with band energies, 2 runs (70 atoms, 18 k-points): 35 s (bands at 30 k-points) and 50 s (bands at 96 k-points) on 16 vCPUs (Intel Xeon).", "r²SCAN+SOC single point with band energies (70 atoms, 18 k-points, with a search for the band edges over many further k-points): 56 s on 16 vCPUs (Intel Xeon).", "Together these used 50 vCPU-minutes."]}}